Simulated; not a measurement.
{"formula": "HgCdIn2I4", "space_group": "C2/m", "property": "effective masses", "method": {"name": "r²SCAN+rVV10 without spin–orbit coupling or phonons, as the bare bands' conductivity masses, averaged over each edge's carriers at 300 K", "program": "The DFT code and BoltzTraP2 26.3.1", "known_error": "In our tests against HSE06 with spin–orbit coupling, r²SCAN's mean masses were 8% off for the electrons of 12 semiconductors and 13% off for the holes of nine, which were mostly too light."}, "notes": ["A carrier's mass is the harmonic mean over directions.", "The distance to the next band is the least at one k-point, among the states within 0.1 eV of the edge.", "Spin–orbit coupling on its heavy atoms can change the masses markedly.", "Coordinates of k are in the reciprocal axes of the conventional cell."], "caution": "The crystal's structure or ground state is in some doubt; see the notes after the results.", "values": {"electron_mass_mₑ": 0.55, "electron_masses_by_direction_mₑ": {"at 4° from a": 0.38, "along b": 0.56, "at 4° from the normal to the ab plane": 0.99}, "electron_density_of_states_mass_mₑ": 1.1, "effective_density_of_conduction_states_at_300_K_per_cm3": 3e+19, "conduction_bottom_at": "zone-boundary point k = (0.5, 0.5, −0.5)", "distance_to_the_next_conduction_band_eV": 0.71, "hole_mass_mₑ": 0.5, "hole_masses_by_direction_mₑ": {"along b": 0.34, "at 6° from the normal to the bc plane": 0.39, "at 6° from c": 1.9}, "hole_density_of_states_mass_mₑ": 0.62, "effective_density_of_valence_states_at_300_K_per_cm3": 1.2e+19, "valence_top_at": "zone-boundary point k = (0, 0, 0.5)", "distance_to_the_next_valence_band_eV": 0.97}, "structure": {"cell": {"a": 13.864, "b": 4.482, "c": 9.854, "beta": 115.26}, "sites": [["Hg", "2a", 0, 0, 0], ["Cd", "2d", 0, 0.5, 0.5], ["In", "4i", 0.3243, 0, 0.8061], ["I", "4i", 0.1218, 0, 0.439], ["I", "4i", 0.3454, 0, 0.1821]], "relaxed_in": "r²SCAN+rVV10", "starting_structure": "a calculated one from the Alexandria database"}, "ground_state": {"method": "r²SCAN+rVV10", "program": "dft", "energy_above_hull_meV_per_atom": 23, "magnetic_order": "none"}, "notes_on_the_results": {"notes": ["The remaining notes are on the crystal's structure and ground state.", "At its size, the gap in r²SCAN+rVV10 is typically 20 to 40% too narrow, by our tests, and can be under half the real one."]}, "run_times": {"this_property": ["r²SCAN+rVV10 single point with band energies (8 atoms, 36 k-points, bands at 58 k-points): 31 s on 4 vCPUs (Intel Xeon).", "r²SCAN+rVV10 single point with band energies, 5 runs (8 atoms, 36 k-points): from 10 s (bands at 63 k-points) to 18 s (bands at 320 k-points) on 16 vCPUs (Intel Xeon), summing to 73 s.", "BoltzTraP2, band interpolation and Boltzmann transport (8 atoms, 2 bands, 626 irreducible k-points): 23 s on 4 vCPUs (AMD EPYC).", "Together these used 23 vCPU-minutes."]}}